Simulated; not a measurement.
{"formula": "Al8SbAs7", "space_group": "F-43m", "property": "a dopant's or impurity's charge states, levels and formation energy", "of": {"defect": "Ge on As's site", "site": ["As", "24g", 0.5005, 0.25, 0.25]}, "series": ["Guests on As's site in Al8SbAs7 (F-43m)", "Ge on As's site in different crystals"], "results": {"r²SCAN": {"method": {"name": "r²SCAN supercell at one k-point, searched from several starting structures in PBEsol, corrected for its size, and set against HSE06's band edges, with the energies of the states that are stable or nearly so from a larger supercell of 128 atoms at four k-points", "program": "VASP 6.6.1 for the supercells and the alignment of the band edges, and our DFT code for the host's permittivities, gap in HSE06 and competing phases, with our own scripts for the search, the relaxations and the size correction", "known_error": "As it's run here, 23 levels of single acceptors were 0.20 eV from measured ones on average, or 48% of their mean depth, and mostly too deep. It gave no value for 1 more, which may be the harder ones. The tests of the method as it's run here weren't blind: the calculation, and our rules for which values count, were refined after results on those cases had been seen, though nothing was fitted to them. With earlier builds and no larger supercell, a blind test missed our pass mark on 15 acceptors, whose depths were 0.20 eV from measured ones on average (75% of the mean depth), and mostly too large. Formation energies were checked only for 8 interstitial 3d metals in Si, and were 0.43 eV (16%) from measured ones on average, and mostly too low.", "formation_energies": "They are VASP's, all lowered by 0.01 eV, which is our DFT code's difference from it on single points at a charge of −1, each with its own elements. That is because VASP's PAW files here are lighter."}, "values": {"host_band_gap_in_HSE06_eV": 1.65, "stable_charges": [0, -1], "transition_levels": [{"charges": "0/-1", "above_valence_band_eV": 0.29, "below_conduction_band_eV": 1.36}], "formation_energy_with_fermi_level_at_valence_band_top_eV": {"0": 1.04, "-1": 1.34}, "formation_energy_with_fermi_level_in_mid_gap_eV": 0.51, "growth_for_these_energies": {"favours_the_defect": "most", "chemical_potentials_from_elements_at_0_K_eV": {"Ge": 0.0, "As": -1.25}, "in_equilibrium_with": ["the phases into which the crystal would decompose, in its place", "elemental Al", "elemental Ge", "solid AlAs from the Materials Project"]}, "unpaired_electrons": {"0": 1, "-1": 0}}, "bader_charges": {"method": "Bader's partition of r²SCAN's density in our DFT code, on VASP's structures and spins, in units of e. They are usually much smaller than formal charges.", "by_the_cell's_charge": {"0": {"guest": -2.13, "atom_that_it_replaces": -2.09, "nearest_neighbours": [{"element": "Al", "count": 4, "mean_charge": 2.0, "in_the_perfect_crystal": 2.08}]}, "−1": {"guest": -2.35, "atom_that_it_replaces": -2.09, "nearest_neighbours": [{"element": "Al", "count": 4, "mean_charge": 2.01, "in_the_perfect_crystal": 2.08}]}}}, "second_code": {"method": "Our DFT code repeated the stable states in r²SCAN as single points on VASP's structures and spins, with its own PAW files and its own energies of the elements. It then searched each for a lower electronic state, with the spin free and the atoms held. The structures, the band edges, any change in a larger supercell and any hydrogen-like estimate are taken from the first calculation, so those aren't checked.", "levels_above_valence_band": {"(0/−1)": {"VASP_eV": 0.29, "dft_eV": 0.29, "difference_as_percent_of_the_gap": -0.2}}, "formation_energy_from_the_elements_in_mid_gap": {"VASP_eV": 1.77, "dft_eV": 1.76, "difference_as_percent": -0.8}, "search_by_charge": {"0": "It found no state more than 0.05 eV lower.", "−1": "It found no state more than 0.05 eV lower."}}}, "HSE06": {"method": {"name": "HSE06 supercell at one k-point, with the atoms relaxed from where r²SCAN left them after a search in PBEsol, and corrected for its size, with r²SCAN's changes of energy in a larger supercell of 128 atoms at four k-points", "program": "Our DFT code, after the semilocal runs in VASP 6.6.1, with our own scripts for the search, the relaxations and the size correction", "known_error": "As it's run here, 22 levels of single acceptors were 0.12 eV from measured ones on average, or 29% of their mean depth. It gave no value for 2 more, which may be the harder ones. The tests of the method as it's run here weren't blind: the calculation, and our rules for which values count, were refined after results on those cases had been seen, though nothing was fitted to them."}, "values": {"host_band_gap_eV": 1.66, "stable_charges": [0, -1], "further_charges_may_be_stable": true, "transition_levels": [{"charges": "0/-1", "above_valence_band_eV": 0.42, "below_conduction_band_eV": 1.24, "doubt": "Its hole may be widely spread, which in so small a cell makes it too deep"}]}}, "DD-RSH-CAM": {"method": {"name": "DD-RSH-CAM supercell at one k-point, with the atoms relaxed from where r²SCAN left them after a search in PBEsol, and corrected for its size, with r²SCAN's changes of energy in a larger supercell of 128 atoms at four k-points", "program": "Our DFT code, after the semilocal runs in VASP 6.6.1, with our own scripts for the search, the relaxations and the size correction", "known_error": "As it's run here, 20 levels of single acceptors were 0.53 eV from measured ones on average, or 122% of their mean depth, and mostly too deep. We count that as a miss. It gave no value for 4 more, which may be the harder ones. The tests of the method as it's run here weren't blind: the calculation, and our rules for which values count, were refined after results on those cases had been seen, though nothing was fitted to them."}, "values": {"host_band_gap_eV": 1.78, "stable_charges": [0, -1], "further_charges_may_be_stable": true, "transition_levels": [{"charges": "0/-1", "above_valence_band_eV": 0.52, "below_conduction_band_eV": 1.27, "doubt": "Its hole may be widely spread, which in so small a cell makes it too deep"}]}}}, "agreement": "The functionals r²SCAN, HSE06 and DD-RSH-CAM agree that this defect can turn negative (an acceptor level), and that it is stable at a charge of 0 and −1. A level counts here however deep it is, and needn't dope the crystal. Further charges may be stable in HSE06 and DD-RSH-CAM. The one level that can be compared is (0/−1): r²SCAN, HSE06 and DD-RSH-CAM put it 18%, 25% and 29% of the way up their gaps, and differ by 11% of the gap. These results aren't independent: the hybrids start from r²SCAN's structures and spins, or from each other's, and try no other charge, and r²SCAN takes HSE06's band edges.", "formation_energy_from_the_elements_in_mid_gap": {"about": "The guest comes from its element at 0 K, and any atom that it replaces returns to its own, so no compound limits their chemical potentials. The Fermi level is in the middle of HSE06's gap, and each method has its own lowest charge there. The elements have r²SCAN's structures and magnetic orders in each method, but for weak moments and moves worth under 0.05 eV, and any change that r²SCAN found in a larger supercell is added in each. Unless it's noted otherwise, the r²SCAN and rev-vdW-DF2 values are VASP's, shifted by our DFT code's difference from it on single points in r²SCAN. The HSE06 value comes from the same code and supercells as its levels, with no dispersion forces. The rev-vdW-DF2 value comes from single points in VASP on r²SCAN's structures and spins, at each charge within 0.5 eV of the lowest in r²SCAN. HSE06's and rev-vdW-DF2's formation energies haven't been checked against measurements.", "r²SCAN": {"program": "VASP, shifted towards our DFT code", "charge": -1, "energy_eV": 1.76}, "HSE06": {"program": "our DFT code", "charge": -1, "energy_eV": 1.74, "by_charge_with_fermi_level_at_valence_band_top_eV": {"0": 2.14, "−1": 2.57}}, "rev-vdW-DF2": {"program": "VASP, shifted towards our DFT code", "charge": -1, "energy_eV": 1.56}, "agreement": {"on_the_sign": "they agree", "spread_eV": 0.2, "spread_as_percent_of_the_mean_size": 12}}, "explaining_quantities": {"about": "These are for the first supercell, and the charges that came out stable, except those whose energy is only an estimate. Each functional relaxes from the last one's structure, and stops once it's predicted to gain under 8 meV more (16 in r²SCAN, after its first step), so distances may be a few hundredths of an Å off its own minimum, or still the last one's. One k-point can split bonds that should be equal, by as much as 6% for a soft centre in a narrow gap, and so a splitting of that size doesn't show a real distortion. A guest's move off its site may be false too. Orbitals are Kohn–Sham ones at the supercell's one k-point, which misses the band edges, and count from that functional's own valence-band top with no correction for the cell's charge, so they aren't transition levels. The nearest atoms needn't all be bonded.", "host_band_edges_on_r²SCAN's_structure_with_the_mean_potentials_aligned": {"r²SCAN": {"valence_band_top_eV": 0.0, "conduction_band_bottom_eV": 1.37}, "HSE06": {"valence_band_top_eV": -0.25, "conduction_band_bottom_eV": 1.4}}, "host_static_permittivity_in_r²SCAN_principal_values": [10.5, 10.5, 10.5], "r²SCAN": {"moments_and_shares": "within VASP's atomic spheres", "nearest_atoms_of_the_replaced_atom_Å": {"Al": [2.46, 2.46, 2.48, 2.48]}, "by_charge": {"0": {"no_atom_moved_in_this_functional": true, "nearest_atoms_Å": {"Al": [2.43, 2.45, 2.45, 2.49]}, "guest_off_its_site_Å": 0.07, "largest_move_of_a_host_atom_Å": 0.09, "the_cell's_moment_μB": 1, "moment_on_the_guest_μB": 0.12, "highest_filled_orbital": {"eV": -0.07, "percent_on_the_guest": 7}, "lowest_empty_orbital": {"eV": 0.14, "percent_on_the_guest": 22}}, "-1": {"no_atom_moved_in_this_functional": true, "nearest_atoms_Å": {"Al": [2.42, 2.42, 2.44, 2.44]}, "guest_off_its_site_Å": 0.02, "largest_move_of_a_host_atom_Å": 0.05, "the_cell's_moment_μB": 0, "highest_filled_orbital": {"eV": 0.03, "percent_on_the_guest": 18}, "lowest_empty_orbital": {"eV": 1.86, "percent_on_the_guest": 1}}}}, "HSE06": {"moments_and_shares": "Hirshfeld's and Voronoi's, in our DFT code", "nearest_atoms_of_the_replaced_atom_Å": {"Al": [2.46, 2.46, 2.49, 2.49]}, "by_charge": {"+1": {"is_settled": false, "nearest_atoms_Å": {"Al": [2.47, 2.48, 2.49, 2.77]}, "guest_off_its_site_Å": 0.21, "largest_move_of_a_host_atom_Å": 0.24, "the_cell's_moment_μB": 0, "highest_filled_orbital": {"eV": -0.16, "percent_on_the_guest": 4}, "lowest_empty_orbital": {"eV": 0.39, "percent_on_the_guest": 23}}, "0": {"nearest_atoms_Å": {"Al": [2.45, 2.46, 2.47, 2.54]}, "guest_off_its_site_Å": 0.1, "largest_move_of_a_host_atom_Å": 0.11, "the_cell's_moment_μB": 1, "moment_on_the_guest_μB": 0.27, "highest_filled_orbital": {"eV": -0.1, "percent_on_the_guest": 6}, "lowest_empty_orbital": {"eV": 0.46, "percent_on_the_guest": 24}}, "-1": {"nearest_atoms_Å": {"Al": [2.42, 2.42, 2.44, 2.44]}, "guest_off_its_site_Å": 0.02, "largest_move_of_a_host_atom_Å": 0.06, "the_cell's_moment_μB": 0, "highest_filled_orbital": {"eV": 0.01, "percent_on_the_guest": 12}, "lowest_empty_orbital": {"eV": 2.15, "percent_on_the_guest": 1}}}}, "DD-RSH-CAM": {"moments_and_shares": "Hirshfeld's and Voronoi's, in our DFT code", "nearest_atoms_of_the_replaced_atom_Å": {"Al": [2.46, 2.46, 2.49, 2.49]}, "by_charge": {"+1": {"is_settled": false, "nearest_atoms_Å": {"Al": [2.48, 2.48, 2.49, 2.75]}, "guest_off_its_site_Å": 0.21, "largest_move_of_a_host_atom_Å": 0.24, "the_cell's_moment_μB": 0, "highest_filled_orbital": {"eV": -0.16, "percent_on_the_guest": 4}, "lowest_empty_orbital": {"eV": 0.56, "percent_on_the_guest": 22}}, "0": {"nearest_atoms_Å": {"Al": [2.46, 2.47, 2.47, 2.54]}, "guest_off_its_site_Å": 0.09, "largest_move_of_a_host_atom_Å": 0.11, "the_cell's_moment_μB": 1, "moment_on_the_guest_μB": 0.27, "highest_filled_orbital": {"eV": -0.1, "percent_on_the_guest": 6}, "lowest_empty_orbital": {"eV": 0.62, "percent_on_the_guest": 23}}, "-1": {"nearest_atoms_Å": {"Al": [2.43, 2.43, 2.44, 2.44]}, "guest_off_its_site_Å": 0.02, "largest_move_of_a_host_atom_Å": 0.05, "the_cell's_moment_μB": 0, "highest_filled_orbital": {"eV": 0.01, "percent_on_the_guest": 13}, "lowest_empty_orbital": {"eV": 2.27, "percent_on_the_guest": 1}}}}}, "structure": {"host": {"relaxed_in": "r²SCAN", "relaxed_by": "our DFT code", "cell": {"a": 11.485}, "sites": [["Al", "16e", 0.13, 0.13, 0.13], ["Al", "16e", 0.6246, 0.6246, 0.6246], ["Sb", "4a", 0, 0, 0], ["As", "4b", 0.5, 0.5, 0.5], ["As", "24g", 0.5005, 0.25, 0.25]], "starting_structure": "an ordered model of a disordered alloy, made by putting other elements into a structure from the Materials Project or the Crystallography Open Database and relaxing it with the learned potential PET-OMat"}, "defect_in_r²SCAN": {"supercell_vectors_Å": [[0.0, 11.485, 0.0], [-11.485, 0.0, 0.0], [0.0, 0.0, 11.485]], "the_16_nearest_atoms_from_the_guest_by_charge_Å": {"0": [["Al", -1.6, -1.3, 1.3], ["Al", 1.35, -1.41, -1.47], ["Al", 1.35, 1.49, 1.41], ["Al", -1.6, 1.36, -1.35], ["Sb", -0.07, -2.82, 2.82], ["As", 2.82, 0.05, 2.85], ["As", 2.82, -2.85, -0.04], ["Sb", -0.09, 2.85, -2.85], ["As", 2.82, 0.01, -2.89], ["As", 2.82, 2.9, -0.01], ["As", -0.06, -2.87, -2.91], ["As", -0.06, 2.91, 2.87], ["As", -2.96, -2.88, -0.01], ["As", -2.95, 0.02, 2.88], ["As", -2.95, 0.0, -2.89], ["As", -2.95, 2.9, 0.01]], "-1": [["Al", -1.51, 1.34, -1.34], ["Al", -1.49, -1.35, 1.35], ["Al", 1.39, -1.43, -1.41], ["Al", 1.38, 1.41, 1.44], ["As", 2.86, -0.02, -2.86], ["As", 2.85, 2.86, 0.02], ["Sb", -0.05, 2.86, -2.86], ["As", 2.86, -2.88, 0.0], ["As", 2.86, 0.0, 2.88], ["Sb", -0.04, -2.88, 2.88], ["As", -0.01, -2.89, -2.87], ["As", -0.01, 2.88, 2.89], ["As", -2.89, -0.01, 2.89], ["As", -2.89, -2.89, 0.01], ["As", -2.9, 2.88, 0.0], ["As", -2.9, 0.0, -2.88]]}}}, "notes": {"on all the methods": ["Charges from +1 to −1 were calculated, in a supercell of 64 atoms whose images lie 11.5 Å apart. There, at one mean-value k-point, away from Γ, VASP relaxed 32 defect structures with PBEsol, and then, with r²SCAN, the best at each charge that the defect held. A relaxation stops, often at its first step in the second functional, once it is predicted to gain under 4 meV more in the first or 8 meV in the second (16 after its first step), and that gain is counted. One that runs out of steps may have up to 50 meV left. The size correction (after Kumagai and Oba) uses a static permittivity of 10.5. Of the structures in PBEsol, 12 began from random distortions on the reported site, at charges of +1, 0 and −1. Where PBEsol left other forms near the best there, the lowest few were relaxed in r²SCAN too. That stage found no clearly lower state that is counted. Each of two sites of As had its own search through the charges. The numbers here are for the site As2, on which the defect costs least in r²SCAN, to within 0.05 eV, at a charge of 0.", "The levels on the other site are only for information, and are from r²SCAN's energies in the first supercell, counted from HSE06's valence-band top. On As1 it costs 0.08 eV less in mid-gap, and has (0/−1) shallow, about 0.078 eV from the valence-band top by a hydrogen-like model.", "Only the nearest neighbours are listed, so longer bonds may be left out.", "An element's sites are numbered in the order in which the structure lists them.", "Every value leaves out spin–orbit coupling, which in r²SCAN narrows the host's gap by 0.13 eV (9%).", "The host was relaxed with its symmetry kept. On a coarser k-mesh that both codes took, VASP's gap with the supercell's PAW files differs from our DFT code's in HSE06 by +0.020 eV (+1.2%), and in DD-RSH-CAM by +0.085 eV (+4.8%). The conduction-band bottom is set by our DFT code's gap, so depths below it from VASP's cells would change by as much against VASP's own.", "DD-RSH-CAM's share of exact exchange comes from the electronic permittivity in r²SCAN, and wasn't made self-consistent. Fitted to the screening in the random-phase approximation on r²SCAN's bands, its inverse range is 1.18 Å⁻¹.", "The search can still miss a lower structure. In 91 settled defects of a random sample, twelve further random starting structures at each charge that they held lowered the least energy at some Fermi level by over 0.1 eV in 11, in r²SCAN's first supercell. The median of those falls was 0.4 eV (17% of the gap), and the largest 1.9 eV. Counting unstable charges too, 27 of 424 states fell by over 0.1 eV. This record's values include no such further random structures.", "To scale any error here, 0.1 eV is 6% of this crystal's gap in HSE06. The tests and other runs of ours that the methods' notes cite mostly used earlier builds of the programs."], "on r²SCAN": ["Aligned by the mean electrostatic potential, HSE06's valence-band top lies 0.25 eV below r²SCAN's, and its conduction-band bottom 0.03 eV above r²SCAN's, whose gap is 1.37 eV with the supercell's settings. Unless it is said below, a deep level stays put while those edges move, so its depth changes by that edge's shift.", "With r²SCAN, VASP also relaxed the states that are stable or nearly so in a larger supercell, of 128 atoms whose images lie 16.2 Å apart, and corrected them likewise. That changed their energies by −0.14 eV at +1, −0.08 eV at 0 and +0.02 eV at −1. In that cell they and the perfect crystal were last relaxed with four k-points in place of one, which by itself changed their energies by up to 0.01 eV, except that a state with a trapped or a widely spread carrier kept one, and takes that change from a state without it. The results include those changes, while the structures and the relaxation that follows a capture are the first cell's. Any other charge takes the change of the nearest one that was repeated. Counting from the valence-band top, the first cell alone gave (0/−1) at 0.19 eV. A still larger cell might move (0/−1) by up to as much again, either way.", "At a charge of 0 the hole has a wide orbital made of the band's own states, so that hole's energy is counted from the valence-band top, and moves with it from r²SCAN to HSE06.", "At a charge of −1, it has 4 Al at 2.43 Å, where As had 4 Al at 2.46 to 2.49 Å. At a charge of 0, with one unpaired electron and 34% of the atoms' spin on one Ge and one Sb, it has 4 Al at 2.43 to 2.49 Å, where As had 4 Al at 2.46 to 2.49 Å.", "These energies put the crystal 20 meV per atom above its competing phases of other formulas, which is within the functional's error, so it is taken as level with them, which narrows the chemical potentials' range or fixes them.", "The following capture's numbers are only for information, and aren't settled, since a carrier has a wide orbital, which so small a cell confines. At a charge of 0 the defect can capture an electron from the conduction-band bottom, which frees 1.36 eV. The atoms then move, by 1.4 amu^½ Å in mass-weighted distance, and give 0.12 eV to phonons, so the emission peaks at 1.24 eV. Of that relaxation, 0.03 eV is the correction for the cell's size, mostly for the ions' polarisation beyond it. The motion and its forces are only those within the cell. By the forces that set off that motion, the phonons' mean energy is 37 meV, and so the Huang–Rhys factor is 3.3. That makes the band 0.16 eV wide at half its height in the cold, and 0.20 eV at 300 K. The two states' parabolas cross 3.2 eV up, which is the classical barrier to capture without light. Any error in HSE06's gap passes into these energies.", "With the Fermi level at the valence-band top, the formation energy is 1.12 eV at a charge of +1. By these runs that charge is never stable, and in a larger cell the defect may not keep it.", "With the Fermi level less than 0.32 eV below the conduction-band bottom its energy is below zero, so it would form until it had pushed the Fermi level back.", "The chemical potentials rest on energies at 0 K in r²SCAN, by our DFT code, of the elements, the host and any competing phases, each relaxed within its symmetry and searched for lower magnetic states in small cells. Those phases were picked from lists of known and predicted crystals by earlier calculations and learned potentials' estimates, so one may have been missed. Unmeasured cells that seem to be only the host with a little of the guest weren't counted."], "on HSE06": ["Our DFT code then relaxed the perfect cell and three of the defect's structures in HSE06, on the same lattice. The perfect cell's atoms moved by up to 0.01 Å, which gained 0.00 eV, and the defect's structures were given the same moves beforehand. The valence-band top and the gap of 1.66 eV are HSE06's by our DFT code for the crystal's own cell, whose atoms were relaxed likewise, but on a k-mesh and with its symmetry kept. That widened the gap by 0.01 eV.", "A carrier that is widely spread in r²SCAN isn't shown to be localised in the hybrid. In so small a cell such a hole's exchange with itself and the size correction tend to make its level too deep, and it may really be shallow.", "A charge of +1 isn't counted, since its last carriers may belong to the host, and stay near the defect only in so small a cell. But it may be a real state of the defect.", "At each structure's end our DFT code searched for a lower electronic state, with the net spin free. The atoms were held in that search, so it can miss a state that is lower only once they have moved. For the states that count it found none more than 0.03 eV lower.", "With r²SCAN, VASP also relaxed the states that are stable or nearly so in a larger supercell, of 128 atoms whose images lie 16.2 Å apart, and corrected them likewise. That changed their energies by −0.14 eV at +1, −0.08 eV at 0 and +0.02 eV at −1. In that cell they and the perfect crystal were last relaxed with four k-points in place of one, which by itself changed their energies by up to 0.01 eV, except that a state with a trapped or a widely spread carrier kept one, and takes that change from a state without it. HSE06 wasn't run in that cell, and its energies at those charges are given the same changes. A still larger cell might move a level by up to as much again, either way. Any other charge takes the change of the nearest one that was repeated.", "As the Fermi level rises through the gap, the defect's charge seems to go from +1 to 0, then −1. (+1/0) isn't settled, and came out 0.00 eV above the valence-band top and 1.66 eV below the conduction-band bottom. (0/−1) lies 0.42 eV above the valence-band top and 1.24 eV below the conduction-band bottom.", "Counting from the valence-band top, the study from r²SCAN's energies, in HSE06's gap of 1.65 eV on r²SCAN's structure, has (0/−1) at 0.29 eV.", "At a charge of −1, it has 4 Al at 2.43 Å, where As had 4 Al at 2.46 to 2.49 Å. At a charge of 0, with one unpaired electron and 39% of the atoms' spin on one Ge and one Al, it has 4 Al at 2.45 to 2.54 Å, where As had 4 Al at 2.46 to 2.49 Å. At a charge of +1, it has 4 Al at 2.47 to 2.77 Å, where As had 4 Al at 2.46 to 2.49 Å.", "The defect's own relaxation in HSE06 gained 0.07 eV at +1, 0.03 eV at 0 and 0.00 eV at −1.", "The following capture's numbers are only for information, and aren't settled, since a carrier has a wide orbital, which so small a cell confines. At a charge of 0 the defect can capture an electron from the conduction-band bottom, which frees 1.24 eV. The atoms then move, by 1.8 amu^½ Å in mass-weighted distance, and give 0.21 eV to phonons, so the emission peaks at 1.03 eV. Of that relaxation, 0.03 eV is the correction for the cell's size, mostly for the ions' polarisation beyond it. The motion and its forces are only those within the cell. By the forces that set off that motion, the phonons' mean energy is 37 meV, and so the Huang–Rhys factor is 5.6. That makes the band 0.21 eV wide at half its height in the cold, and 0.26 eV at 300 K. The two states' parabolas cross 1.3 eV up, which is the classical barrier to capture without light. Any error in HSE06's gap passes into these energies."], "on DD-RSH-CAM": ["Our DFT code then relaxed the perfect cell and three of the defect's structures in DD-RSH-CAM, on the same lattice. The perfect cell's atoms moved by up to 0.01 Å, which gained 0.00 eV, and the defect's structures were given the same moves beforehand. The valence-band top and the gap of 1.78 eV are DD-RSH-CAM's by our DFT code for the crystal's own cell, whose atoms were relaxed likewise, but on a k-mesh and with its symmetry kept. That hardly changed the gap. DD-RSH-CAM's share of exact exchange falls from 100% at short range to 12% at long range, which is the inverse of the crystal's electronic permittivity, and is half way between at 0.4 Å.", "A carrier that is widely spread in r²SCAN isn't shown to be localised in the hybrid. In so small a cell such a hole's exchange with itself and the size correction tend to make its level too deep, and it may really be shallow.", "A charge of +1 isn't counted, since its last carriers may belong to the host, and stay near the defect only in so small a cell. But it may be a real state of the defect.", "At each structure's end our DFT code searched for a lower electronic state, with the net spin free. The atoms were held in that search, so it can miss a state that is lower only once they have moved. For the states that count it found none more than 0.03 eV lower.", "With r²SCAN, VASP also relaxed the states that are stable or nearly so in a larger supercell, of 128 atoms whose images lie 16.2 Å apart, and corrected them likewise. That changed their energies by −0.14 eV at +1, −0.08 eV at 0 and +0.02 eV at −1. In that cell they and the perfect crystal were last relaxed with four k-points in place of one, which by itself changed their energies by up to 0.01 eV, except that a state with a trapped or a widely spread carrier kept one, and takes that change from a state without it. DD-RSH-CAM wasn't run in that cell, and its energies at those charges are given the same changes. A still larger cell might move a level by up to as much again, either way. Any other charge takes the change of the nearest one that was repeated.", "As the Fermi level rises through the gap, the defect's charge seems to go from +1 to 0, then −1. (+1/0) isn't settled, and came out 0.10 eV above the valence-band top and 1.68 eV below the conduction-band bottom. (0/−1) lies 0.52 eV above the valence-band top and 1.27 eV below the conduction-band bottom.", "Counting from the valence-band top, the study from r²SCAN's energies, in HSE06's gap of 1.7 eV, has (0/−1) at 0.29 eV. That puts (0/−1) 1.36 eV below HSE06's conduction-band bottom.", "At a charge of −1, it has 4 Al at 2.44 Å, where As had 4 Al at 2.46 to 2.49 Å. At a charge of 0, with one unpaired electron and 38% of the atoms' spin on one Ge and one Al, it has 4 Al at 2.46 to 2.54 Å, where As had 4 Al at 2.46 to 2.49 Å. At a charge of +1, it has 4 Al at 2.48 to 2.75 Å, where As had 4 Al at 2.46 to 2.49 Å.", "The defect's own relaxation in DD-RSH-CAM gained 0.06 eV at +1, 0.03 eV at 0 and 0.00 eV at −1.", "The following capture's numbers are only for information, and aren't settled, since a carrier has a wide orbital, which so small a cell confines. At a charge of 0 the defect can capture an electron from the conduction-band bottom, which frees 1.27 eV. The atoms then move, by 1.8 amu^½ Å in mass-weighted distance, and give 0.19 eV to phonons, so the emission peaks at 1.07 eV. Of that relaxation, 0.03 eV is the correction for the cell's size, mostly for the ions' polarisation beyond it. The motion and its forces are only those within the cell. By the forces that set off that motion, the phonons' mean energy is 37 meV, and so the Huang–Rhys factor is 5.2. That makes the band 0.20 eV wide at half its height in the cold, and 0.26 eV at 300 K. The two states' parabolas cross 1.5 eV up, which is the classical barrier to capture without light. Any error in DD-RSH-CAM's gap passes into these energies."]}, "run_times": ["HSE06 single point, with a search for lower states, in our DFT code, 2 runs (64 atoms): 121 to 154 s each on 8 vCPUs (AMD EPYC, Intel Xeon).", "HSE06 relaxation, with a search for lower states, in our DFT code, 4 runs (64 atoms): 130 to 598 s each on 8 vCPUs (AMD EPYC, Intel Xeon).", "HSE06 band edges of the host in our DFT code (16 atoms): 17 s on 16 vCPUs (AMD EPYC).", "HSE06 relaxation of the host's own cell in our DFT code (16 atoms): 30 s on 8 vCPUs (AMD EPYC).", "HSE06 band edges of the host in our DFT code (16 atoms): 30 s on 8 vCPUs (AMD EPYC).", "DD-RSH-CAM single point, with a search for lower states, in our DFT code, 2 runs (64 atoms): 166 to 224 s each on 8 vCPUs (AMD EPYC, Intel Xeon).", "DD-RSH-CAM relaxation, with a search for lower states, in our DFT code, 4 runs (64 atoms): 114 to 965 s each on 8 vCPUs (AMD EPYC, Intel Xeon).", "DD-RSH-CAM band edges of the host in our DFT code (16 atoms): 21 s on 16 vCPUs (AMD EPYC).", "DD-RSH-CAM relaxation of the host's own cell in our DFT code (16 atoms): 45 s on 8 vCPUs (AMD EPYC).", "HSE06 single point of a reference in our DFT code, 2 runs (2 atoms): 16 to 28 s each on 8 vCPUs (AMD EPYC).", "r²SCAN single point, with a search for lower states, in our DFT code, 3 runs (64 atoms): 60 to 211 s each on 8 vCPUs (AMD EPYC, Intel Xeon).", "r²SCAN single point of a reference in our DFT code, 2 runs (2 atoms): 4 to 5 s each on 8 vCPUs (AMD EPYC)."]}